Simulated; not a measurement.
{"series": "Exchange of hydroxide, oxide or water for H₂O₂, to give Hf(IV) with 2 × peroxide, at a net charge of q", "what_changes": "the net charge q, by protons", "about": "These values are gathered from the members' own records, and the series may have further members that aren't given here. A pair of members is compared in the methods that have both. The methods disagree on it if two put it in opposite orders, each by more than any stated margin, and it's otherwise too close to tell if one is within that margin. Signs are counted likewise. A percentage is null where the mean size is within the margin. Agreement between methods doesn't show that they're right.", "quantities": [{"quantity": "log₁₀ K of exchange, with 12 outer waters", "methods_and_checks": ["Single points in def2-TZVPD and SMD water, with any CCSD(T) in a local approximation (DLPNO) and near its basis limit, on B3LYP-D4's structures and vibrations of the lowest forms that a learned potential proposed, at 25 °C. Any CCSD(T) has ωB97M-V's outer waters. All methods share their arrangements, which scatter by about 6 kJ/mol a solute, so small differences between members may be chance. We found too few measured constants of this sort to check it. As a rough guide, this is the check of our binding constants. Against 553 binding constants that were measured, or follow from measured constants, ωB97M-V's values with 12 outer waters were 2.5 powers of ten off on average (50% of their mean size), with a mean error of +1.8."], "members": [{"member": "q = 0", "note": "[Hf(HO₂)(OH)₃(H₂O)₂] + H₂O₂ ⇌ [Hf(HO₂)₂(OH)₂(H₂O)₂] + H₂O.", "ωB97M-V": -0.1, "PBE0-D3(BJ)": 0.3, "r²SCAN-D4": 0.1, "CCSD(T)": 0.0}, {"member": "q = −2", "note": "[Hf(O₂)(OH)₄(H₂O)]²⁻ + H₂O₂ ⇌ [Hf(HO₂)(O₂)(OH)₃(H₂O)]²⁻ + H₂O.", "ωB97M-V": 2.3, "PBE0-D3(BJ)": 2.6, "r²SCAN-D4": 1.9, "CCSD(T)": 2.6}], "agreement": {"margin": 0.5, "all methods": {"on_each_member's_sign": {"agree": 1, "disagree": 0, "too_close_to_tell": 1}, "on_each_pair's_order": {"agree": 1, "disagree": 0}}, "PBE0-D3(BJ) against ωB97M-V": {"on_each_member's_sign": {"agree": 1, "disagree": 0, "too_close_to_tell": 1}, "on_each_pair's_order": {"agree": 1, "disagree": 0}, "mean_difference": 0.35, "mean_absolute_difference_as_percent_of_the_mean_size": 29.2, "mean_absolute_difference_in_changes_between_members_as_percent_of_their_mean_size": 4.2}, "r²SCAN-D4 against ωB97M-V": {"on_each_member's_sign": {"agree": 1, "disagree": 0, "too_close_to_tell": 1}, "on_each_pair's_order": {"agree": 1, "disagree": 0}, "mean_difference": -0.1, "mean_absolute_difference_as_percent_of_the_mean_size": 25.0, "mean_absolute_difference_in_changes_between_members_as_percent_of_their_mean_size": 25.0}, "CCSD(T) against ωB97M-V": {"on_each_member's_sign": {"agree": 1, "disagree": 0, "too_close_to_tell": 1}, "on_each_pair's_order": {"agree": 1, "disagree": 0}, "mean_difference": 0.2, "mean_absolute_difference_as_percent_of_the_mean_size": 16.7, "mean_absolute_difference_in_changes_between_members_as_percent_of_their_mean_size": 8.3}}}, {"quantity": "log₁₀ K of exchange, with no outer waters", "methods_and_checks": ["Single points in def2-TZVPD and SMD water, with any CCSD(T) in a local approximation (DLPNO) and near its basis limit, on B3LYP-D4's structures and vibrations of the lowest forms that a learned potential proposed, at 25 °C. Each species' form was chosen by ωB97M-V, allowing for outer waters, and so needn't be its lowest without them, or in another method. We found too few measured constants of this sort to check it. As a rough guide, this is the check of our binding constants. Against 553 binding constants that were measured, or follow from measured constants, ωB97M-V's values with no outer waters were 9.3 powers of ten off on average (185% of their mean size), with a mean error of +9.3."], "members": [{"member": "q = 0", "note": "[Hf(HO₂)(OH)₃(H₂O)₂] + H₂O₂ ⇌ [Hf(HO₂)₂(OH)₂(H₂O)₂] + H₂O.", "ωB97M-V": -1.0, "PBE0-D3(BJ)": -0.5, "r²SCAN-D4": 0.1, "LC-ωPBE-D3(BJ)": -1.0, "CCSD(T)": -0.9}, {"member": "q = −2", "note": "[Hf(O₂)(OH)₄(H₂O)]²⁻ + H₂O₂ ⇌ [Hf(HO₂)(O₂)(OH)₃(H₂O)]²⁻ + H₂O.", "ωB97M-V": 2.3, "PBE0-D3(BJ)": 2.7, "r²SCAN-D4": 3.7, "LC-ωPBE-D3(BJ)": 2.0, "CCSD(T)": 2.6}], "agreement": {"margin": 0.5, "all methods": {"on_each_member's_sign": {"agree": 1, "disagree": 0, "too_close_to_tell": 1}, "on_each_pair's_order": {"agree": 1, "disagree": 0}}, "PBE0-D3(BJ) against ωB97M-V": {"on_each_member's_sign": {"agree": 1, "disagree": 0, "too_close_to_tell": 1}, "on_each_pair's_order": {"agree": 1, "disagree": 0}, "mean_difference": 0.45, "mean_absolute_difference_as_percent_of_the_mean_size": 27.3, "mean_absolute_difference_in_changes_between_members_as_percent_of_their_mean_size": 3.0}, "r²SCAN-D4 against ωB97M-V": {"on_each_member's_sign": {"agree": 1, "disagree": 0, "too_close_to_tell": 1}, "on_each_pair's_order": {"agree": 1, "disagree": 0}, "mean_difference": 1.25, "mean_absolute_difference_as_percent_of_the_mean_size": 75.8, "mean_absolute_difference_in_changes_between_members_as_percent_of_their_mean_size": 9.1}, "LC-ωPBE-D3(BJ) against ωB97M-V": {"on_each_member's_sign": {"agree": 2, "disagree": 0}, "on_each_pair's_order": {"agree": 1, "disagree": 0}, "mean_difference": -0.15, "mean_absolute_difference_as_percent_of_the_mean_size": 9.1, "mean_absolute_difference_in_changes_between_members_as_percent_of_their_mean_size": 9.1}, "CCSD(T) against ωB97M-V": {"on_each_member's_sign": {"agree": 2, "disagree": 0}, "on_each_pair's_order": {"agree": 1, "disagree": 0}, "mean_difference": 0.2, "mean_absolute_difference_as_percent_of_the_mean_size": 12.1, "mean_absolute_difference_in_changes_between_members_as_percent_of_their_mean_size": 6.1}}}, {"quantity": "the product's shortest bond from the centre to that ligand, in Å", "methods_and_checks": ["B3LYP-D4 in C-PCM water, with no outer waters. Each species' form was chosen by ωB97M-V, allowing for outer waters, and so needn't be its lowest without them, or in another method."], "members": [{"member": "q = 0", "note": "In [Hf(HO₂)₂(OH)₂(H₂O)₂].", "B3LYP-D4": 2.097}, {"member": "q = −2", "note": "In [Hf(HO₂)(O₂)(OH)₃(H₂O)]²⁻.", "B3LYP-D4": 2.075}]}]}